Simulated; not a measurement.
{"material": "Zn₀.₅₆₂₅Cd₀.₄₃₇₅S₀.₇₅Te₀.₂₅/Ge on GaAs(110)", "family": "junctions between semiconductors of different families", "design": {"substrate": "GaAs", "face": "110", "first": "Zn0.5625Cd0.4375S0.75Te0.25", "second": "Ge"}, "junction": "Zn₀.₅₆₂₅Cd₀.₄₃₇₅S₀.₇₅Te₀.₂₅/Ge on GaAs(110)", "substrate": "GaAs", "face": "110", "method": "VASP. Each layer is strained to the substrate's lattice and relaxed in r²SCAN+rVV10. Its band edges are HSE06's, plus the shift that spin–orbit coupling gives the valence edge in r²SCAN. A superlattice of the two, relaxed in r²SCAN, lines them up. An alloy's conduction edge is the centre of its lowest unfolded valley. Its valence edge comes from the centre of its cell's three top levels, split again by the standard three-band formula, with its parents' calculated splitting under this strain and the cell's own strength of spin–orbit coupling.", "check_against_measurements": {"summary": "Against 14 measured junctions between families, the barrier for holes missed by 0.38 eV on average and by up to 0.75. Ten have germanium or its tin alloy as one side, six of them from one laboratory, and all ten steps came out too large in size. Only two join a III–V to a II–VI, and both came out about 0.2 eV too small. The other two, with silicon and copper chloride, came out 0.6 eV too small, and silicon-rich layers were left out of these rules after that was seen. Ten were measured on (001), where the offset depends on the interface's make-up, and all were calculated on (110). Barriers for electrons missed by 0.34 on average, their changes were no better than predicting none, and the gaps weren't scored.", "properties": {"barrier for holes": {"bar": "missed, with values 0.38 eV off on average against a bar of 0.34, though its error in a change is 0.17 where predicting no change has 0.49", "least_change_taken_as_resolved": "0.65 eV"}}, "failed": {"barrier for electrons": "an error in a change of 0.34 eV, against a bar of 0.17 and 0.33 for predicting no change"}}, "limits": "The atoms are at rest and the interfaces abrupt. Each layer is taken as coherent and uniform, whether or not it could be grown so. This method's gaps are mostly too small, by up to about 0.3 eV in cubic III–V compounds, 0.5 in cubic II–VI ones and 0.9 in ZnO, so it can close a narrow gap that is really open. Real interfaces between families mix and dope each other, which is left out. Against the centre of the top levels in cells of 256 atoms, in r²SCAN without spin–orbit coupling, an alloy's valence edge was mostly within 0.04 eV, but up to 0.12 too low in alloys of very unlike anions, whose highest, partly localised level lay up to 0.18 above it. The small cell also mixes the valleys, so the conduction edge can lie 0.3 eV above the cell's lowest level, and is then uncertain by about 0.1.", "definition": "A barrier is the step in energy that a carrier meets in passing from the first layer into the second, as the mean of the superlattice's two interfaces. For electrons it is the second layer's conduction edge less the first's, and for holes the first layer's valence edge less the second's.", "barriers_eV": {"HSE06": {"electrons": 0.167, "holes": -1.246}, "HSE06 with spin–orbit coupling": {"electrons": 0.167, "holes": -1.225}}, "alignment_as_calculated": "of type II, with electrons in the first layer and holes in the second, whose edges lie 0.54 eV apart (within the method's error of touching), though its smaller barrier is near enough to zero for the method's error to change the type", "first_layer": {"material": "Zn0.5625Cd0.4375S0.75Te0.25", "cell": "one special quasirandom structure of 32 atoms", "unstrained_a_by_Vegards_law_A": 5.76, "mean_strain_in_plane_percent": -1.89, "strain_along_growth_axis_percent": 1.86, "mean_tensile_stress_in_plane_GPa": -1.4, "mean_bond_lengths_A": {"Cd–S": 2.532, "Cd–Te": 2.753, "Zn–S": 2.351, "Zn–Te": 2.598}, "band_gap_eV": {"HSE06": 1.885, "HSE06 with spin–orbit coupling": 1.769}, "HSE06_valleys_above_conduction_edge_eV": {"Γ": [0.0], "L": [1.62, 1.62, 1.26, 1.23], "X": [1.63, 1.64, 1.26], "Δ": [1.76, 1.76, 1.44]}, "splitting_of_top_two_valence_bands_from_its_parents_under_this_strain_eV": 0.102, "small_cells_own_highest_level_above_the_valence_edge_eV": 0.275, "structure_before_relaxing": {"cell_A": [[7.992, 0.0, 0.0], [0.0, 11.302, 0.0], [0.0, 0.0, 8.24]], "symbols": ["Zn", "S", "Zn", "S", "Cd", "Te", "Cd", "Te", "Zn", "S", "Cd", "S", "Zn", "S", "Cd", "S", "Cd", "S", "Zn", "S", "Cd", "S", "Zn", "Te", "Zn", "S", "Zn", "S", "Cd", "S", "Zn", "Te"], "positions_A": [[0.0, 0.0, 1.03], [0.0, 1.413, 3.09], [1.998, 2.826, 3.09], [1.998, 4.238, 1.03], [0.0, 0.0, 5.15], [0.0, 1.413, 7.21], [1.998, 2.826, 7.21], [1.998, 4.238, 5.15], [0.0, 5.651, 1.03], [0.0, 7.064, 3.09], [1.998, 8.476, 3.09], [1.998, 9.889, 1.03], [0.0, 5.651, 5.15], [0.0, 7.064, 7.21], [1.998, 8.476, 7.21], [1.998, 9.889, 5.15], [3.996, 0.0, 1.03], [3.996, 1.413, 3.09], [5.994, 2.826, 3.09], [5.994, 4.238, 1.03], [3.996, 0.0, 5.15], [3.996, 1.413, 7.21], [5.994, 2.826, 7.21], [5.994, 4.238, 5.15], [3.996, 5.651, 1.03], [3.996, 7.064, 3.09], [5.994, 8.476, 3.09], [5.994, 9.889, 1.03], [3.996, 5.651, 5.15], [3.996, 7.064, 7.21], [5.994, 8.476, 7.21], [5.994, 9.889, 5.15]]}, "structure_after_relaxing": {"cell_A": [[7.992, 0.0, 0.0], [0.0, 11.302, 0.0], [0.0, 0.0, 8.298]], "symbols": ["Zn", "S", "Zn", "S", "Cd", "Te", "Cd", "Te", "Zn", "S", "Cd", "S", "Zn", "S", "Cd", "S", "Cd", "S", "Zn", "S", "Cd", "S", "Zn", "Te", "Zn", "S", "Zn", "S", "Cd", "S", "Zn", "Te"], "positions_A": [[-0.02, -0.14, 1.183], [-0.009, 1.5, 2.862], [1.971, 2.83, 2.866], [2.007, 4.431, 1.165], [0.069, 0.073, 4.94], [-0.061, 1.337, 7.386], [2.111, 3.003, 7.41], [1.965, 4.332, 5.021], [-0.046, 5.593, 1.066], [-0.122, 6.909, 3.053], [1.94, 8.375, 3.104], [1.905, 9.908, 1.11], [-0.094, 5.852, 5.207], [-0.081, 6.905, 7.356], [1.928, 8.483, 7.323], [2.047, 9.819, 5.173], [4.058, -0.086, 1.064], [3.966, 1.57, 2.994], [5.981, 2.801, 2.899], [5.959, 4.269, 1.056], [3.963, 0.208, 5.147], [4.082, 1.449, 7.354], [5.882, 2.887, 7.473], [6.022, 4.102, 5.176], [4.024, 5.639, 1.07], [4.09, 7.076, 2.884], [6.028, 8.306, 2.911], [6.125, 9.735, 1.091], [4.107, 6.062, 5.198], [4.076, 7.086, 7.514], [6.062, 8.323, 7.518], [5.968, 9.589, 5.187]]}}, "second_layer": {"material": "Ge", "cell": "four atoms", "unstrained_a_by_Vegards_law_A": 5.65, "mean_strain_in_plane_percent": 0.02, "strain_along_growth_axis_percent": 0.04, "mean_tensile_stress_in_plane_GPa": -0.0, "mean_bond_lengths_A": {"Ge–Ge": 2.447}, "band_gap_eV": {"HSE06": 0.806, "HSE06 with spin–orbit coupling": 0.711}, "HSE06_valleys_above_conduction_edge_eV": {"L": [0.0, 0.0, -0.0, -0.0], "Γ": [0.08], "Δ": [0.24, 0.24, 0.24], "X": [0.44, 0.44, 0.44]}, "r2SCAN_splitting_of_top_two_valence_bands_eV": 0.002, "structure_before_relaxing": {"cell_A": [[3.996, 0.0, 0.0], [0.0, 5.651, 0.0], [0.0, 0.0, 3.995]], "symbols": ["Ge", "Ge", "Ge", "Ge"], "positions_A": [[0.0, 0.0, 0.999], [0.0, 1.413, 2.996], [1.998, 2.826, 2.996], [1.998, 4.238, 0.999]]}, "structure_after_relaxing": {"cell_A": [[3.996, 0.0, 0.0], [0.0, 5.651, 0.0], [0.0, 0.0, 3.997]], "symbols": ["Ge", "Ge", "Ge", "Ge"], "positions_A": [[0.0, 0.0, 0.999], [-0.0, 1.413, 2.998], [1.998, 2.826, 2.998], [1.998, 4.238, 0.999]]}}, "superlattice_before_relaxing": {"cell_A": [[7.992, 0.0, 0.0], [0.0, 11.302, 0.0], [0.0, 0.0, 32.582]], "symbols": ["Zn", "S", "Zn", "S", "Cd", "Te", "Cd", "Te", "Zn", "S", "Cd", "S", "Zn", "S", "Cd", "S", "Cd", "S", "Zn", "S", "Cd", "S", "Zn", "Te", "Zn", "S", "Zn", "S", "Cd", "S", "Zn", "Te", "Zn", "S", "Zn", "S", "Cd", "Te", "Cd", "Te", "Zn", "S", "Cd", "S", "Zn", "S", "Cd", "S", "Cd", "S", "Zn", "S", "Cd", "S", "Zn", "Te", "Zn", "S", "Zn", "S", "Cd", "S", "Zn", "Te", "Ge", "Ge", "Ge", "Ge", "Ge", "Ge", "Ge", "Ge", "Ge", "Ge", "Ge", "Ge", "Ge", "Ge", "Ge", "Ge", "Ge", "Ge", "Ge", "Ge", "Ge", "Ge", "Ge", "Ge", "Ge", "Ge", "Ge", "Ge", "Ge", "Ge", "Ge", "Ge", "Ge", "Ge", "Ge", "Ge", "Ge", "Ge", "Ge", "Ge", "Ge", "Ge", "Ge", "Ge", "Ge", "Ge", "Ge", "Ge", "Ge", "Ge", "Ge", "Ge", "Ge", "Ge", "Ge", "Ge", "Ge", "Ge", "Ge", "Ge", "Ge", "Ge", "Ge", "Ge"], "positions_A": [[7.971, 11.162, 1.183], [7.983, 1.5, 2.862], [1.971, 2.83, 2.866], [2.007, 4.431, 1.165], [0.069, 0.073, 4.94], [7.931, 1.337, 7.386], [2.111, 3.003, 7.41], [1.965, 4.332, 5.021], [7.946, 5.593, 1.066], [7.869, 6.909, 3.053], [1.94, 8.375, 3.104], [1.905, 9.908, 1.11], [7.897, 5.852, 5.207], [7.91, 6.905, 7.356], [1.928, 8.483, 7.323], [2.047, 9.819, 5.173], [4.058, 11.216, 1.064], [3.966, 1.57, 2.994], [5.981, 2.801, 2.899], [5.959, 4.269, 1.056], [3.963, 0.208, 5.147], [4.082, 1.449, 7.354], [5.882, 2.887, 7.473], [6.022, 4.102, 5.176], [4.024, 5.639, 1.07], [4.09, 7.076, 2.884], [6.028, 8.306, 2.911], [6.125, 9.735, 1.091], [4.107, 6.062, 5.198], [4.076, 7.086, 7.514], [6.062, 8.323, 7.518], [5.968, 9.589, 5.187], [7.971, 11.162, 9.481], [7.983, 1.5, 11.16], [1.971, 2.83, 11.163], [2.007, 4.431, 9.463], [0.069, 0.073, 13.238], [7.931, 1.337, 15.683], [2.111, 3.003, 15.708], [1.965, 4.332, 13.319], [7.946, 5.593, 9.363], [7.869, 6.909, 11.35], [1.94, 8.375, 11.402], [1.905, 9.908, 9.407], [7.897, 5.852, 13.505], [7.91, 6.905, 15.654], [1.928, 8.483, 15.621], [2.047, 9.819, 13.47], [4.058, 11.216, 9.361], [3.966, 1.57, 11.292], [5.981, 2.801, 11.197], [5.959, 4.269, 9.354], [3.963, 0.208, 13.445], [4.082, 1.449, 15.651], [5.882, 2.887, 15.771], [6.022, 4.102, 13.473], [4.024, 5.639, 9.368], [4.09, 7.076, 11.182], [6.028, 8.306, 11.209], [6.125, 9.735, 9.388], [4.107, 6.062, 13.496], [4.076, 7.086, 15.811], [6.062, 8.323, 15.816], [5.968, 9.589, 13.484], [0.0, 0.0, 17.594], [0.0, 1.413, 19.593], [1.998, 2.826, 19.593], [1.998, 4.238, 17.594], [0.0, 0.0, 21.591], [0.0, 1.413, 23.59], [1.998, 2.826, 23.59], [1.998, 4.238, 21.591], [0.0, 0.0, 25.588], [0.0, 1.413, 27.586], [1.998, 2.826, 27.586], [1.998, 4.238, 25.588], [0.0, 0.0, 29.585], [0.0, 1.413, 31.583], [1.998, 2.826, 31.583], [1.998, 4.238, 29.585], [0.0, 5.651, 17.594], [0.0, 7.064, 19.593], [1.998, 8.477, 19.593], [1.998, 9.889, 17.594], [0.0, 5.651, 21.591], [0.0, 7.064, 23.59], [1.998, 8.477, 23.59], [1.998, 9.889, 21.591], [0.0, 5.651, 25.588], [0.0, 7.064, 27.586], [1.998, 8.477, 27.586], [1.998, 9.889, 25.588], [0.0, 5.651, 29.585], [0.0, 7.064, 31.583], [1.998, 8.477, 31.583], [1.998, 9.889, 29.585], [3.996, 0.0, 17.594], [3.996, 1.413, 19.593], [5.994, 2.826, 19.593], [5.994, 4.238, 17.594], [3.996, 0.0, 21.591], [3.996, 1.413, 23.59], [5.994, 2.826, 23.59], [5.994, 4.238, 21.591], [3.996, 0.0, 25.588], [3.996, 1.413, 27.586], [5.994, 2.826, 27.586], [5.994, 4.238, 25.588], [3.996, 0.0, 29.585], [3.996, 1.413, 31.583], [5.994, 2.826, 31.583], [5.994, 4.238, 29.585], [3.996, 5.651, 17.594], [3.996, 7.064, 19.593], [5.994, 8.477, 19.593], [5.994, 9.889, 17.594], [3.996, 5.651, 21.591], [3.996, 7.064, 23.59], [5.994, 8.477, 23.59], [5.994, 9.889, 21.591], [3.996, 5.651, 25.588], [3.996, 7.064, 27.586], [5.994, 8.477, 27.586], [5.994, 9.889, 25.588], [3.996, 5.651, 29.585], [3.996, 7.064, 31.583], [5.994, 8.477, 31.583], [5.994, 9.889, 29.585]]}, "superlattice_after_relaxing": {"cell_A": [[7.992, 0.0, 0.0], [0.0, 11.302, 0.0], [0.0, 0.0, 32.582]], "symbols": ["Zn", "S", "Zn", "S", "Cd", "Te", "Cd", "Te", "Zn", "S", "Cd", "S", "Zn", "S", "Cd", "S", "Cd", "S", "Zn", "S", "Cd", "S", "Zn", "Te", "Zn", "S", "Zn", "S", "Cd", "S", "Zn", "Te", "Zn", "S", "Zn", "S", "Cd", "Te", "Cd", "Te", "Zn", "S", "Cd", "S", "Zn", "S", "Cd", "S", "Cd", "S", "Zn", "S", "Cd", "S", "Zn", "Te", "Zn", "S", "Zn", "S", "Cd", "S", "Zn", "Te", "Ge", "Ge", "Ge", "Ge", "Ge", "Ge", "Ge", "Ge", "Ge", "Ge", "Ge", "Ge", "Ge", "Ge", "Ge", "Ge", "Ge", "Ge", "Ge", "Ge", "Ge", "Ge", "Ge", "Ge", "Ge", "Ge", "Ge", "Ge", "Ge", "Ge", "Ge", "Ge", "Ge", "Ge", "Ge", "Ge", "Ge", "Ge", "Ge", "Ge", "Ge", "Ge", "Ge", "Ge", "Ge", "Ge", "Ge", "Ge", "Ge", "Ge", "Ge", "Ge", "Ge", "Ge", "Ge", "Ge", "Ge", "Ge", "Ge", "Ge", "Ge", "Ge", "Ge", "Ge"], "positions_A": [[7.962, 11.212, 0.923], [7.985, 1.305, 2.827], [1.966, 2.612, 2.805], [1.98, 4.132, 0.998], [0.057, -0.131, 4.891], [7.927, 1.154, 7.322], [2.102, 2.827, 7.29], [1.962, 4.177, 4.91], [7.964, 5.517, 1.042], [7.874, 6.749, 3.066], [1.938, 8.221, 2.985], [1.866, 9.78, 0.965], [7.894, 5.682, 5.184], [7.905, 6.724, 7.316], [1.926, 8.293, 7.232], [2.043, 9.627, 5.081], [4.019, 11.194, 0.974], [3.957, 1.383, 3.042], [5.977, 2.585, 2.856], [5.977, 4.106, 1.026], [3.959, 0.007, 5.162], [4.076, 1.278, 7.334], [5.881, 2.707, 7.396], [6.02, 3.935, 5.108], [3.987, 5.493, 0.96], [4.077, 6.888, 2.833], [6.023, 8.123, 2.815], [6.114, 9.687, 1.058], [4.106, 5.898, 5.155], [4.069, 6.901, 7.471], [6.052, 8.136, 7.439], [5.955, 9.392, 5.109], [7.97, 10.975, 9.419], [7.98, 1.304, 11.105], [1.965, 2.636, 11.072], [2.003, 4.23, 9.366], [0.071, -0.132, 13.188], [7.954, 1.274, 15.603], [2.196, 2.914, 15.69], [1.961, 4.116, 13.227], [7.946, 5.398, 9.303], [7.86, 6.705, 11.284], [1.937, 8.161, 11.283], [1.9, 9.72, 9.312], [7.895, 5.63, 13.429], [7.912, 6.858, 15.526], [1.933, 8.502, 15.608], [2.042, 9.626, 13.33], [4.051, 11.029, 9.33], [3.959, 1.38, 11.258], [5.974, 2.606, 11.11], [5.959, 4.076, 9.28], [3.951, -0.011, 13.399], [4.089, 1.21, 15.674], [5.832, 2.774, 15.763], [6.015, 3.878, 13.398], [4.021, 5.435, 9.313], [4.093, 6.864, 11.132], [6.023, 8.109, 11.108], [6.121, 9.551, 9.305], [4.099, 5.837, 13.453], [4.086, 7.011, 15.74], [6.062, 8.322, 15.78], [5.964, 9.404, 13.364], [0.003, -0.012, 17.869], [0.004, 1.637, 19.669], [2.016, 3.042, 19.661], [2.037, 4.449, 17.669], [0.018, 0.215, 21.666], [0.01, 1.611, 23.664], [2.004, 3.021, 23.684], [2.009, 4.412, 21.681], [0.001, 0.188, 25.643], [-0.004, 1.598, 27.631], [1.999, 3.006, 27.665], [2.003, 4.436, 25.675], [-0.008, 0.201, 29.627], [-0.023, 1.481, 31.694], [1.964, 2.912, 31.555], [1.986, 4.451, 29.647], [-0.026, 5.736, 17.645], [-0.002, 7.272, 19.598], [2.02, 8.661, 19.696], [2.028, 9.989, 17.669], [0.019, 5.834, 21.606], [0.01, 7.253, 23.618], [2.005, 8.67, 23.671], [2.003, 10.083, 21.678], [0.001, 5.845, 25.631], [-0.002, 7.266, 27.627], [1.998, 8.673, 27.663], [2.001, 10.084, 25.665], [-0.005, 5.862, 29.623], [-0.012, 7.067, 31.746], [1.964, 8.506, 31.58], [1.985, 10.077, 29.675], [4.054, 0.044, 17.718], [4.023, 1.626, 19.61], [6.006, 3.057, 19.661], [5.963, 4.328, 17.573], [4.002, 0.198, 21.618], [4.001, 1.611, 23.622], [6.004, 3.018, 23.67], [6.011, 4.429, 21.676], [4.001, 0.19, 25.611], [3.993, 1.585, 27.613], [5.986, 3.008, 27.668], [5.994, 4.43, 25.668], [3.986, 0.196, 29.62], [3.992, 1.558, 31.633], [6.002, 2.927, 31.552], [5.988, 4.466, 29.646], [4.037, 5.806, 17.763], [4.028, 7.288, 19.701], [6.005, 8.69, 19.719], [6.024, 9.891, 17.612], [4.005, 5.822, 21.658], [4.003, 7.257, 23.643], [6.004, 8.669, 23.671], [6.013, 10.107, 21.694], [4.0, 5.847, 25.642], [3.991, 7.258, 27.634], [5.987, 8.67, 27.678], [5.996, 10.077, 25.672], [3.983, 5.87, 29.636], [3.981, 7.108, 31.741], [6.002, 8.502, 31.596], [5.989, 10.081, 29.69]]}, "run_times": ["r²SCAN+rVV10 relaxation of a strained layer in VASP, 2 runs (4 to 32 atoms): 121 to 2,314 s each on 16 vCPUs (AMD EPYC).", "r²SCAN and HSE06 levels of a strained layer in VASP, 2 runs (4 to 32 atoms): 413 to 2,352 s each on 16 vCPUs (AMD EPYC).", "r²SCAN levels of a strained layer, without and with spin–orbit coupling, in VASP, 2 runs (4 to 32 atoms): 45 to 652 s each on 16 vCPUs (AMD EPYC).", "r²SCAN relaxation of the superlattice in VASP, 2 runs (128 atoms): 2,293 to 4,628 s each on 60 vCPUs (AMD EPYC)."]}